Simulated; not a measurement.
{"formula": "ZrVO4", "space_group": "P2_1/c", "property": "altermagnetism and spin splitting", "method": {"name": "r²SCAN+U (U = 1 eV on V)", "program": "dft", "known_error": "Its classing of a given order agreed with a second analysis for all 137 antiferromagnets in our tests, so it is as sure as the calculated order and structure."}, "notes": ["The remaining notes are on the crystal's structure and ground state.", "r²SCAN+U can choose the wrong magnetic order, or give one to a crystal that really has none.", "A U can give moments to a compound with one d electron that really has none, as it does the metal SrVO₃, and VO₂, whose ions really pair."], "structure": {"cell": {"a": 5.568, "b": 4.684, "c": 5.591, "beta": 111.69}, "sites": [["Zr", "2a", 0, 0, 0], ["V", "2d", 0.5, 0, 0.5], ["O", "4e", 0.1617, 0.1743, 0.3641], ["O", "4e", 0.3677, 0.7141, 0.66]], "relaxed_in": "r²SCAN+U (U = 1 eV on V)", "starting_structure": "a calculated one from the Alexandria database"}, "values": {"is_altermagnet": false, "largest_spin_moment_within_a_sphere_μB": 0.83, "best_other_order_less_best_altermagnet_meV_per_magnetic_atom": -15}, "ground_state": {"method": "r²SCAN+U", "program": "dft", "energy_above_hull_meV_per_atom": 92, "magnetic_order": "antiferromagnetic"}, "notes_on_the_results": {"notes": ["In the calculated order, spins are parallel out to 4.68 Å, and opposed in all of the V–V pairs at 5.57 Å and in none at 5.59 Å. The real crystal's pattern can be another.", "It isn't an altermagnet, since a translation takes one spin's atoms to the other's, which makes the two spins' bands the same at every k-point. Of the orders that were searched, the best altermagnet lies 15 meV per V higher. That compares the best order of each sort on the structure and k-points of the search's rougher runs, and so leaves out what each gains by relaxing.", "The remaining notes are on the crystal's structure and ground state.", "Another structure of this formula, one from Alexandria in space group P2/c, lies 86 meV per atom below the crystal."]}}